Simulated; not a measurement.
{"formula": "C14H10O2N2Cl2", "space_group": "P-1", "property": "orbital make-up of the electronic states", "method": {"name": "r²SCAN+rVV10, with Löwdin's projections of the states", "program": "our DFT code", "known_error": "In our tests on 61 crystals, our DFT code and VASP agreed within 0.05 eV on a centre and 1 point on a share nine times in ten, but another choice of orbitals often changes a share by 10 to 60% of itself, and typically moves a centre by 0.1 eV, or by 0.3 for an early metal's d and 0.7 for a metal's p."}, "notes": ["Our DFT code projects the states on free atoms' orbitals, made orthogonal by Löwdin's method, and our own script averages over energy, so counts and shares are approximate.", "A shell's centre is the mean energy of the middle 80% of its filled states, over all its element's atoms, and its marks are the means around their 10% and 90% points. Its count includes its share of the bonds, so a formally empty shell has one too.", "Energies are from the valence-band top, and states are counted down to −12 eV. A shell may have gaps between its marks, so its centre is a mean and needn't be a level. Weight in a distant band can pull a mark far out, and the centre too.", "The shares of the highest filled and the lowest empty state are means over any states that are degenerate with them. Those within 0.3 eV can differ, since a flatter band nearby can outweigh that state.", "The rest of the states lies in shells that aren't named, such as most elements' outer s, or in no orbital, as between the atoms.", "The remaining notes are on the crystal's structure and ground state.", "In a crystal of molecules, the gap in r²SCAN+rVV10 was typically 35 to 45% narrower than by G₀W₀ in our tests."], "caution": "Some of these results are doubtful; see the notes after them.", "values": {"filled_shells": {"C 2p": {"electrons_per_atom": 2.7, "centre_eV": -5.0, "lower_mark_eV": -9.7, "upper_mark_eV": -1.0}, "H 1s": {"electrons_per_atom": 0.7, "centre_eV": -6.29, "lower_mark_eV": -10.5, "upper_mark_eV": -3.4}, "O 2p": {"electrons_per_atom": 4.7, "centre_eV": -3.35, "lower_mark_eV": -7.1, "upper_mark_eV": -0.8}, "N 2p": {"electrons_per_atom": 3.6, "centre_eV": -6.56, "lower_mark_eV": -11.4, "upper_mark_eV": -0.4}, "Cl 3p": {"electrons_per_atom": 5.1, "centre_eV": -3.2, "lower_mark_eV": -6.5, "upper_mark_eV": -1.1}}, "shares_within_0.3_eV_of_the_valence_band_top_percent": {"N 2p": 51, "C 2p": 23, "O 2p": 20, "Cl 3p": 4, "the rest": 2}, "shares_within_0.3_eV_of_the_conduction_band_bottom_percent": {"C 2p": 76, "O 2p": 13, "N 2p": 4, "Cl 3p": 1, "the rest": 5}, "shares_of_the_highest_filled_state_percent": {"N 2p": 56, "C 2p": 21, "O 2p": 20, "Cl 3p": 2, "the rest": 2}, "shares_of_the_lowest_empty_state_percent": {"C 2p": 77, "O 2p": 14, "N 2p": 3, "H 1s": 1, "Cl 3p": 1, "the rest": 6}}, "structure": {"cell": {"a": 4.79, "b": 5.787, "c": 11.512, "alpha": 91.98, "beta": 84.92, "gamma": 90.97}, "sites": [["C", "2i", 0.064, 0.2986, 0.3336], ["C", "2i", 0.0783, 0.3479, 0.8093], ["C", "2i", 0.1329, 0.4955, 0.1533], ["C", "2i", 0.1452, 0.5474, 0.6268], ["C", "2i", 0.1679, 0.1749, 0.8902], ["C", "2i", 0.2065, 0.3211, 0.224], ["C", "2i", 0.2129, 0.3708, 0.6972], ["H", "2i", 0.1157, 0.1616, 0.3897], ["H", "2i", 0.2471, 0.9102, 0.0483], ["H", "2i", 0.2395, 0.5115, 0.0669], ["H", "2i", 0.2541, 0.5623, 0.5409], ["H", "2i", 0.3721, 0.2026, 0.1937], ["O", "2i", 0.4163, 0.1275, 0.8972], ["N", "2i", 0.0371, 0.9219, 0.0392], ["Cl", "2i", 0.4583, 0.1726, 0.6376]], "relaxed_in": "r²SCAN+rVV10", "starting_structure": "a measured one from the Crystallography Open Database"}, "ground_state": {"method": "r²SCAN+rVV10", "program": "our DFT code", "energy_above_hull_meV_per_atom": 313, "magnetic_order": "none"}, "notes_on_the_results": {"notes": ["What a shell has below the lowest energy that is counted, as in the 2s bands of N, O and F, is left out, so its count can be short. That limit may run through a band here, so the marks and centres of H 1s and N 2p may depend on it.", "The remaining notes are on the crystal's structure and ground state.", "Its volume ends 7% smaller than in the measured structure from which it began. The calculation leaves out thermal and zero-point expansion."]}, "run_times": {"this_property": ["Our DFT code, r²SCAN+rVV10 single point with density of states (30 atoms, 90 k-points, 600-point k-mesh for the density of states): 39 s on 16 vCPUs (AMD EPYC)."]}}